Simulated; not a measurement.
{"formula": "Y3Mg3RhIr2", "space_group": "P-62m", "property": "optical response and colour of a metal", "method": {"name": "r²SCAN", "program": "dft", "known_error": "In our tests on 21 metals, its reflectance near 633 nm missed the measured one by 4 percentage points in the median, but by 19 to 28 in copper, TiN and AuAl₂, and in an earlier test by 38 in VN."}, "notes": ["The spectrum is that of independent particles, without local fields or spin–orbit coupling. The free electrons' damping isn't calculated, but taken as 0.1 eV. The transitions between bands are smeared by 0.1 eV, and their lifetimes, which would smooth peaks and dips, are left out.", "A reflectance is a flat surface's at normal incidence, and the colour is that of its mirror reflection in daylight. They and ε are means over polarisations. The film is free-standing and has that mean ε, and the sunlight is AM1.5G. The sphere is far smaller than the wavelength, and a value for a range is a mean over photon energy. The dip is the lowest clear local minimum from 390 to 750 nm, and its place is only rough.", "The lowest plasmon is taken as the first energy at which ε₁ rises through zero with an ε₂ under 2, or under 5 if that zero is sharp. The strongest peak of energy loss can lie far higher. Over 8 eV ε₁ often grazes zero, so the plasmon can be many eV wide, and another zero could have counted. Its energy hasn't been tested against measurement."], "values": {"unscreened_plasma_energy_of_free_electrons_eV": 3.35, "least_unscreened_plasma_energy_over_polarisations_eV": 3.25, "polarisation_of_plasmon_and_onset": "none, as they are those of the mean ε", "lowest_plasmon_eV": 12.05, "interband_onset_eV": null, "reflectance_percent": {"450 nm": 57, "550 nm": 54, "633 nm": 58, "650 nm": 59}, "permittivity_at_633_nm": {"ε1": -3.8, "ε2": 21}, "dip_in_reflectance": {"wavelength_nm": 410, "reflectance_percent": 53}, "interband_ε2": {"0.5 eV": 36, "0.75 eV": 47, "1 eV": 36, "1.25 eV": 41, "1.5 eV": 32, "2 eV": 20, "3 eV": 14, "5 eV": 5.9}, "plasmonic_quality_−ε1/ε2_at_633_nm": 0.18, "colour_CIELAB": {"L*": 79, "a*": 1, "b*": -2, "C*": 2}, "sunlight_absorbed_by_an_opaque_piece_percent": 40, "daylight_through_a_10_nm_film_percent": 22, "width_of_hyperbolic_range_eV": 0.0, "absorption_of_a_small_sphere_in_water_um2_per_um3": {"400 to 700 nm": 15, "700 to 1350 nm": 4.3}, "mean_interband_ε2_from_800_to_2500_nm": 39}, "structure": {"cell": {"a": 7.249, "c": 4.046}, "sites": [["Y", "3f", 0.4129, 0, 0], ["Mg", "3g", 0.7566, 0, 0.5], ["Rh", "1a", 0, 0, 0], ["Ir", "2d", "1/3", "2/3", 0.5]], "relaxed_in": "r²SCAN", "starting_structure": "a calculated one from the Open Quantum Materials Database"}, "ground_state": {"method": "r²SCAN", "program": "dft", "energy_above_hull_meV_per_atom": 3, "magnetic_order": "none"}, "notes_on_the_results": {"notes": ["The DFT code found the electrons' ground state again for the spectrum, with its own PAW datasets, at the structure that an earlier build had relaxed. The spectrum's ε₁ includes, at each photon energy, the part from the empty bands above those that are summed, and from the atoms' cores where their datasets allow that.", "The free electrons' plasma energy is 3.35 eV (3.3 across c and 3.5 along c). The mean ε₁ first rises through zero at 0.55 eV, but with an ε₂ of 44 that is too damped to count as a plasmon. The lowest zero that is sharp, or has little loss, is the plasmon at 12.05 eV.", "Up to 8 eV, the mean ε₂ of the transitions between bands has a local peak of 8.0 at 4.6 eV. It is already over 1 at 0.3 eV, the lowest energy that is looked at, so no onset is given. A clear window, in which it stays under 1 just above the plasmon, is looked for only where the plasmon lies under 5 eV.", "At 633 nm, depending on the polarisation, it reflects 56% across c and 61% along c, a contrast of 6 points by the unrounded values.", "Between 0.5 and 5 eV, a small sphere of it in water absorbs with its most prominent peak at 4.24 eV, where its cross-section for each volume is 72 μm² per μm³ and ε is −2.6 + 5.6i for the polarisation that absorbs most. By 5 eV that cross-section has risen further, to 92. The sphere's plasmon needs ε₁ near −3.5 and a small ε₂.", "From 1.30 eV to 1.82 eV, ε₁ is negative for one polarisation and positive for another, and that is the widest of several such stretches. But to count as hyperbolic it has to be larger in size than ε₂ in both, and no such range is 0.05 eV wide. Within that stretch it comes nearest at 1.41 eV, where ε is −11 + 42i across c and 7.9 + 31i along c.", "ε₁ only grazes zero at the plasmon of 12.05 eV, so a small change in ε₁ would remove that crossing. At energies just above the plasmon it stays under 0.01, and it turns negative again at 12.10 eV. Its widest positive stretch after that is from 13.09 eV to the spectrum's end, at 24.00 eV."]}, "run_times": {"this_property": ["r²SCAN single point with independent-particle optics (9 atoms, 396 k-points, 84 empty bands, k·p interpolation between the k-points): 25 s on 16 vCPUs (Intel Xeon)."]}}